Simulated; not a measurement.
{"formula": "AgCuZnSiTe4", "space_group": "I-4", "property": "band gap", "method": {"name": "HSE06, without phonons or spin–orbit coupling, but for the values that name the coupling", "program": "dft", "known_error": "In our tests on 80 compounds of Cu or Ag, HSE06 missed the measured gap by 0.35 eV on average, and was usually too narrow."}, "notes": ["The change that spin–orbit coupling makes to the gap is from HSE06 made self-consistent with it.", "The remaining notes are on the crystal's structure and ground state.", "The ground state's two gaps alone don't show whether spin–orbit coupling has inverted the bands."], "structure": {"cell": {"a": 6.038, "c": 12.174}, "sites": [["Ag", "2a", 0, 0, 0], ["Cu", "2b", 0, 0, 0.5], ["Zn", "2c", 0, 0.5, 0.25], ["Si", "2d", 0, 0.5, 0.75], ["Te", "8g", 0.228, 0.2461, 0.6266]], "relaxed_in": "r²SCAN+rVV10", "starting_structure": "a calculated one from the Open Quantum Materials Database"}, "values": {"band_gap_eV": 0.99, "gap_type": "direct", "valence_top_at": "Γ", "conduction_bottom_at": "Γ", "least_direct_gap_eV": 0.99, "band_gap_with_spin_orbit_eV": 0.75, "least_direct_gap_with_spin_orbit_eV": 0.75}, "ground_state": {"method": "r²SCAN+rVV10", "program": "dft", "energy_above_hull_meV_per_atom": 26, "band_gap_eV": 0.46, "band_gap_with_spin_orbit_eV": 0.29, "magnetic_order": "none"}, "run_times": {"this_property": ["HSE06 single point with band energies (8 atoms, 75 k-points, bands at 2 k-points): 65 s on 16 vCPUs (AMD EPYC).", "HSE06 single point (8 atoms, 75 k-points): 55 s on 16 vCPUs (AMD EPYC).", "HSE06+SOC single point (8 atoms, 75 k-points): 9.7 min on 16 vCPUs (AMD EPYC).", "HSE06+SOC single point with band energies (8 atoms, 75 k-points, bands at 3 k-points): 3.6 min on 32 vCPUs (AMD EPYC).", "Together these used 5.0 vCPU-hours."]}}